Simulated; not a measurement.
{"formula": "Rh6IrAl", "space_group": "P4/mmm", "property": "Mössbauer parameters", "of": {"nucleus": "193Ir"}, "method": {"name": "r²SCAN", "program": "dft", "known_error": "These runs use's own PAW data, which differ from the ground state's."}, "notes": ["Spin–orbit coupling is left out, which can move the gradients at and beside Ir. In our tests it moved some heavy elements' by next to nothing, and Bi's in Bi₂Se₃ by over half."], "structure": {"cell": {"a": 3.797, "c": 7.633}, "sites": [["Rh", "1a", 0, 0, 0], ["Rh", "1b", 0, 0, 0.5], ["Rh", "4i", 0, 0.5, 0.2473], ["Ir", "1c", 0.5, 0.5, 0], ["Al", "1d", 0.5, 0.5, 0.5]], "relaxed_in": "r²SCAN", "starting_structure": "a calculated one from the Alexandria database"}, "values": {"sites": {"Ir": {"isomer_shift_mm_per_s": 0.73, "quadrupole_splitting_mm_per_s": 0.02, "Vzz_1e21_V_per_m2": 0.11, "asymmetry": 0, "Vzz_axis": "along c"}}}, "ground_state": {"method": "r²SCAN", "program": "dft", "energy_above_hull_meV_per_atom": 30, "magnetic_order": "none"}, "notes_on_the_results": {"notes": ["The parameters are for atoms at rest. Velocities are for the γ ray of 73 keV. The splitting has the sign of eQVzz, for the ground level's tabulated quadrupole moment Q of +751 mb (Stone, IAEA, INDC(NDS)-0833, 2021).", "By Löwdin's projections in the DFT code, Ir's d orbitals hold 7.78 electrons, and dxy + dx²−y² − (dxz + dyz)/2 − dz² is +0.02, with z along the axis of Vzz. These counts move charge from anions to cations, so they compare only between sites with like neighbours, and to about 0.03 electron. A positive imbalance makes Vzz more positive, but uneven p orbitals, which aren't counted, often outweigh it.", "The isomer shift is against Ir metal, from the density at the nucleus by a straight line that is fitted to the measured shifts of 7 sites. So few sites make the known error itself unsure, and five of them are complex ions, which we calculated in salts of our own choice."]}, "run_times": {"this_property": ["r²SCAN single point with electric field gradients (8 atoms, 3,584 k-points): 83 s on 4 vCPUs (Intel Xeon).", "r²SCAN single point with electric field gradients on a coarser k-mesh as a check (8 atoms, 1,690 k-points): 31 s on 4 vCPUs (Intel Xeon).", "r²SCAN single point (8 atoms, 810 k-points): 23 s on 4 vCPUs (AMD EPYC).", "Together these used 9.1 vCPU-minutes."]}}